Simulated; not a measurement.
{"formula": "Mg2In2Bi", "space_group": "P4/mbm", "property": "optical response and colour of a metal", "method": {"name": "r²SCAN+rVV10", "program": "dft", "known_error": "In our tests on 21 metals, its reflectance near 633 nm missed the measured one by 4 percentage points in the median, but by 19 to 28 in copper, TiN and AuAl₂, and in an earlier test by 38 in VN."}, "notes": ["The spectrum is that of independent particles, without local fields or spin–orbit coupling. The free electrons' damping isn't calculated, but taken as 0.1 eV. The transitions between bands are smeared by 0.1 eV, and their lifetimes, which would smooth peaks and dips, are left out.", "A reflectance is a flat surface's at normal incidence, and the colour is that of its mirror reflection in daylight. They and ε are means over polarisations. The film is free-standing and has that mean ε, and the sunlight is AM1.5G. The sphere is far smaller than the wavelength, and a value for a range is a mean over photon energy.", "The lowest plasmon is taken as the first energy at which ε₁ rises through zero with an ε₂ under 2, or under 5 if that zero is sharp. The strongest peak of energy loss can lie far higher. Over 8 eV ε₁ often grazes zero, so the plasmon can be many eV wide, and another zero could have counted. Its energy hasn't been tested against measurement."], "structure": {"cell": {"a": 8.751, "c": 3.244}, "sites": [["Mg", "4g", 0.1766, 0.6766, 0], ["In", "4h", 0.3768, 0.8768, 0.5], ["Bi", "2b", 0, 0, 0.5]], "relaxed_in": "r²SCAN+rVV10", "starting_structure": "a calculated one from the Alexandria database"}, "values": {"unscreened_plasma_energy_of_free_electrons_eV": 6.53, "least_unscreened_plasma_energy_over_polarisations_eV": 5.88, "polarisation_of_plasmon_and_onset": "along c", "lowest_plasmon_eV": 11.71, "interband_onset_eV": null, "reflectance_percent": {"450 nm": 79, "550 nm": 84, "633 nm": 86, "650 nm": 87}, "permittivity_at_633_nm": {"ε1": -30, "ε2": 15}, "interband_ε2": {"0.5 eV": 190, "0.75 eV": 112, "1 eV": 72, "1.25 eV": 43, "1.5 eV": 31, "2 eV": 14, "3 eV": 8.2, "5 eV": 2.3}, "plasmonic_quality_−ε1/ε2_at_633_nm": 1.9, "colour_CIELAB": {"L*": 93, "a*": 1, "b*": 4, "C*": 4}, "sunlight_absorbed_by_an_opaque_piece_percent": 15, "daylight_through_a_10_nm_film_percent": 20, "width_of_hyperbolic_range_eV": 0.0, "absorption_of_a_small_sphere_in_water_um2_per_um3": {"400 to 700 nm": 9.6, "700 to 1350 nm": 1.3}, "mean_interband_ε2_from_800_to_2500_nm": 83}, "ground_state": {"method": "r²SCAN+rVV10", "program": "dft", "energy_above_hull_meV_per_atom": 144, "magnetic_order": "none"}, "notes_on_the_results": {"notes": ["The free electrons' plasma energy is 6.53 eV (5.9 across c and 7.7 along c). The plasmon is given for light polarised along c, where the crystal conducts best. With the transitions between bands, the lowest plasmon lies at 11.71 eV, where that polarisation's ε₁ rises through zero and ε₂, with the free electrons' part, is 0.23.", "For light polarised along c, the ε₂ of the transitions between bands is already over 1 at 0.3 eV, the lowest energy that is looked at, so no onset is given. A clear window, in which it stays under 1 just above the plasmon, is looked for only where the plasmon lies under 5 eV.", "At 633 nm, depending on the polarisation, it reflects 84% across c and 91% along c, a contrast of 7 points.", "The absorption of a small sphere of it in water has no strong, clear peak between 0.5 and 5 eV, but rises to 107 μm² per μm³ by 5 eV. The sphere's plasmon needs ε₁ near −3.5 and a small ε₂."]}, "run_times": {"this_property": ["r²SCAN+rVV10 single point with independent-particle optics (10 atoms, 252 k-points, 63-point k-mesh for the optics, 133 bands, k·p interpolation between the k-points): 2.7 min on 4 vCPUs (Intel Xeon)."]}}